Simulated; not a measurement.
{"formula": "ZrV3O9", "space_group": "Cc", "property": "relaxed structure and formation energy", "method": {"name": "r²SCAN+U (U = 1 eV on V)", "program": "dft", "known_error": "On oxides and halides with a U in our tests, it missed measured formation enthalpies by 0.03 eV per atom and volumes by 1% on average. Its competing phases and elements may have used any of our builds. Put on one zero, their energies agreed within 0.13 meV per atom in nine of ten, but about one magnetic run in fifty ended in another state."}, "notes": ["A learned potential took the relaxation's first steps, and DFT finished it. No distortion of lower symmetry was looked for, except any that an order of spins or orbitals brings, so the crystal may be unstable against one.", "The hull is built from a list of measured and predicted phases of these elements, in the same method. Most of those were relaxed by a learned potential and then loosely by DFT, which in a few left the potential's cell as it was.", "The energies of the metals with a U, and of O₂, F₂ and Cl₂, each have a shift that is fitted to measured formation enthalpies.", "A label such as V1 counts that element's sites, in the structure's order.", "The formation energy is relative to ω-Zr (not its usual form), V's fitted energy and O₂'s fitted energy.", "Our list of phases has no other structure of this formula, so none was compared.", "In our tests on six oxides and oxyhalides of Ti or V with one d electron, the gap in r²SCAN with a U was 0.1 to 0.7 eV too narrow in three, but about 0.8 too wide in the three whose measured gaps are only 0.1 to 0.2 eV.", "r²SCAN+U can choose the wrong magnetic order, or give one to a crystal that really has none.", "A U can give moments to a compound with one d electron that really has none, as it does the metal SrVO₃, and VO₂, whose ions really pair."], "caution": "Some of these results are doubtful; see the notes after them.", "values": {"formation_energy_eV_per_atom": -2.666, "energy_above_hull_meV_per_atom": 50, "band_gap_eV": 0.6, "gap_is_direct": false, "least_direct_gap_eV": 0.76, "density_g_per_cm3": 2.92, "volume_Å3_per_atom": 17.0, "magnetic_order": "ferromagnetic", "kind_of_order_is_decided_in_this_method": false, "net_moment_μB_per_formula_unit": 1.0, "dimensions_of_bonding": 3, "is_polar": true, "nearest_neighbours_Å": {"V–O": 1.68, "Zr–O": 2.07}, "neighbours": {"Zr": "6 O at 2.07 to 2.12 Å [ZrO₆ octahedron]", "V1": "4 O at 1.70 to 1.84 Å [VO₄ tetrahedron, angles 99 to 118°]", "V2 and V3": "4 O at 1.68 to 1.78 Å [VO₄ tetrahedron]", "O1, O2, O3, O7, O8 and O9": "1 V at 1.68 to 1.71 Å and 1 Zr at 2.07 to 2.12 Å (V–O–Zr 139 to 154°)", "O4 and O5": "2 V at 1.71 to 1.84 Å (156 to 175° apart)", "O6": "2 V at 1.75 and 1.78 Å (146° apart)"}, "shortest_distances_of_other_pairs_Å": {"V–V": 3.38, "Zr–V": 3.56}, "lowest_mixture_of_other_formulas": [{"formula": "ZrV2O7", "space_group": "Pa-3", "share_of_atoms": 0.769, "formation_energy_eV_per_atom": -2.792, "structure_is_from": "the Materials Project"}, {"formula": "VO2", "space_group": "P2_1/c", "share_of_atoms": 0.231, "formation_energy_eV_per_atom": -2.465, "structure_is_from": "our own calculations"}], "energy_above_that_mixture_meV_per_atom": 50}, "structure": {"cell": {"a": 14.614, "b": 7.177, "c": 10.494, "beta": 126.59}, "sites": [["Zr", "4a", 0, 0.2435, 0], ["V", "4a", 0.129, 0.4064, 0.8186], ["V", "4a", 0.2542, 0.0427, 0.7554], ["V", "4a", 0.3637, 0.3983, 0.6741], ["O", "4a", 0.0266, 0.3528, 0.8423], ["O", "4a", 0.0914, 0.4563, 0.1613], ["O", "4a", 0.145, 0.0805, 0.1013], ["O", "4a", 0.2009, 0.1934, 0.822], ["O", "4a", 0.2461, 0.4896, 0.5034], ["O", "4a", 0.3241, 0.1718, 0.6957], ["O", "4a", 0.3489, 0.1059, 0.3998], ["O", "4a", 0.4028, 0.4698, 0.3316], ["O", "4a", 0.4698, 0.3779, 0.655]], "relaxed_in": "r²SCAN+U (U = 1 eV on V)", "before_relaxation": {"source": "a calculated one from the Alexandria database", "space_group": "Cc", "cell": {"a": 15.004, "b": 7.294, "c": 10.748, "beta": 126.77}, "sites": [["Zr", "4a", 0, 0.2433, 0], ["V", "4a", 0.1279, 0.4057, 0.8182], ["V", "4a", 0.2542, 0.0438, 0.7554], ["V", "4a", 0.3625, 0.3979, 0.6722], ["O", "4a", 0.029, 0.3481, 0.8472], ["O", "4a", 0.0885, 0.4532, 0.1613], ["O", "4a", 0.1434, 0.0789, 0.1046], ["O", "4a", 0.2048, 0.1958, 0.8249], ["O", "4a", 0.2454, 0.491, 0.5051], ["O", "4a", 0.322, 0.1725, 0.6927], ["O", "4a", 0.3507, 0.1052, 0.3969], ["O", "4a", 0.4063, 0.4704, 0.3313], ["O", "4a", 0.4654, 0.3767, 0.6485]]}}, "notes_on_the_results": {"notes": ["Through its 6 O, Zr shares corners with 6 V. Through its 4 O, each V shares corners with 2 Zr and 2 V (V–O–V 146 to 175°).", "The magnetic order is undecided, since the lowest states are too close to rank with confidence.", "Occupations of the d shells' natural orbitals, out of 1 for each spin, with U = 1 eV on V: V1, majority 0.85, 0.33, 0.32, 0.27, 0.24 and minority 0.29 × 2, 0.24, 0.23, 0.15; V2, majority 0.38, 0.34, 0.33 × 2, 0.29 and minority 0.35, 0.33, 0.32, 0.28, 0.27; V3, majority 0.42, 0.35, 0.33, 0.31, 0.29 and minority 0.34, 0.33, 0.30, 0.28, 0.25.", "The electrons with a U may settle in several states, and this is the lowest that a search found in this cell.", "The band gap is indirect, from the zone-boundary point k = (1, 0, 0) to Γ. Both edges of the gap belong to the majority spin. The least direct gap within one spin lies at Γ. Here k is in the reciprocal axes of the conventional cell."]}, "run_times": {"relaxation_and_ground_state": ["The learned potential PET-OMat, first guess at the structure, which DFT may not use (26 atoms): 12 s on 4 vCPUs (AMD EPYC).", "r²SCAN+U single point, 7 runs (26 atoms): from 22 s (16 k-points, spin-polarised, light settings) to 2.5 min (96 k-points, spin-polarised) on 4 vCPUs, summing to 7.7 min.", "r²SCAN+U single point, 14 runs (spin-polarised): from 12 s (26 atoms, 45 k-points, light settings) to 2.2 min (52 atoms, 56 k-points) on 16 vCPUs, summing to 10 min.", "r²SCAN+U search for the lowest filling of the orbitals, 2 runs (26 atoms, spin-polarised, light settings): 38 s (2×2×2 k-mesh) and 52 s (8 k-points) on 4 vCPUs (Intel Xeon).", "r²SCAN+U relaxation (26 atoms, 45 k-points, spin-polarised, 9 steps): 7 s on one H100 GPU.", "r²SCAN+U relaxation, 2 runs (26 atoms): 42 s (96 k-points, 6 steps) and 85 s (45 k-points, 7 steps) on 16 vCPUs.", "r²SCAN+U single point with band energies (26 atoms, 96 k-points, bands at 103 k-points, spin-polarised): 60 s on 16 vCPUs (AMD EPYC).", "r²SCAN+U single point with band energies (26 atoms, 96 k-points, bands at 10 k-points, spin-polarised): 2.1 min on 4 vCPUs (Intel Xeon 6975P-C).", "Together these used 4.3 vCPU-hours and 7 s of an H100."]}}